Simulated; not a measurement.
{"formula": "Co", "space_group": "P6_3/mmc", "property": "relaxed structure and ground state", "method": {"name": "revPBE", "program": "dft", "in_general": "The crystal is relaxed with density functional theory in a plane-wave PAW code, using revPBE, a GGA functional, with spin. DFT starts from a learned potential's guess (PET-MAD or PET-OMat) where that lies near the starting structure, and from the starting structure too where the guess goes far. A few collinear magnetic orders are tried wherever a moment survives, and the relaxation keeps the starting symmetry unless such an order lowers it. All this is at 0 K, for perfectly ordered crystals, without zero-point energy, spin–orbit coupling, a Hubbard U or long-range dispersion forces."}, "values": {"volume_Å3_per_atom": 11.08, "density_g_per_cm3": 8.83, "formation_energy_eV_per_atom": 0.0, "band_gap_eV": 0.0, "magnetic_order": "ferromagnetic", "net_spin_moment_μB_per_formula_unit": 1.64, "largest_atomic_spin_moment_μB": 1.73}, "structure": {"cell": {"a": 2.511, "c": 4.061}, "sites": [["Co", "2c", "1/3", "2/3", 0.25]], "relaxed_in": "revPBE", "starting_structure": "a measured one from the Crystallography Open Database", "before_relaxation": {"space_group": "P6_3/mmc", "cell": {"a": 2.507, "c": 4.07}, "sites": [["Co", "2c", "1/3", "2/3", 0.25]]}}, "measured": ["Measured at an unlisted temperature: a = 2.507 Å and c = 4.070 Å (Taylor and Floyd, Acta Crystallographica, 1950; COD 9010967). The relaxed volume is 0.1% larger."], "notes_on_the_results": {"notes": ["Relaxed Co: space group P6_3/mmc, 2 atoms in the primitive cell, 11.08 Å³ per atom, 8.83 g/cm³", "Neighbours: Co has 12 Co (6 at 2.49 and 6 at 2.51 Å) [anticuboctahedron].", "Formation energy: 0.000 eV per atom, from ferromagnetic hcp Co (space group P6_3/mmc).", "Magnetism: ferromagnetic, with a net moment of 1.64 μB per formula unit (μ₀M = 1.727 T). The moments within atomic spheres, whose radii are about 0.4 of each atom's shortest bond and so grow with it, are Co 1.73 μB.", "This is the lowest state found from eight collinear starts. On the structure relaxed from parallel spins, rougher runs with fewer k-points give the states these energies in meV per Co, by the share of Co–Co pairs that are opposed: parallel, 0; 1/4 at 2.50 Å and 1/3 at 4.34 Å, +127; half at 2.50 Å and 4/9 at 4.34 Å (1.3 μB on Co), +214; 2/3 at 2.50 Å and 1/3 at 4.34 Å (1.1 μB on Co), +234. With each relaxed and with the full k-points, the best other state lies 111 meV per Co higher. The list leaves out further states, from +250 up.", "Band gap (revPBE): none, so it is a metal. The density of states at the Fermi level, averaged over about 0.1 eV, is 0.89 per eV per atom. Its spin polarisation is 66%, in favour of the minority spin."]}, "run_times": {"this_calculation": ["revPBE single point, 13 runs: from 3 s (2 atoms, 3,179 k-points, light settings) to 11 s (4 atoms, 1,650 k-points, spin-polarised, light settings) on 4 vCPUs, summing to 81 s.", "revPBE relaxation, 3 runs (spin-polarised, 6 steps): from 12 s (2 atoms, 10,816 k-points) to 15 s (4 atoms, 1,125 k-points) on 4 vCPUs, summing to 41 s.", "revPBE relaxation (4 atoms, 5,408 k-points, spin-polarised, 7 steps): 11 s on 16 vCPUs (Intel Xeon).", "revPBE single point with band energies (2 atoms, 10,816 k-points, bands at 638 k-points, spin-polarised): 21 s on 4 vCPUs (Intel Xeon).", "Together these used 12 vCPU-minutes."]}}